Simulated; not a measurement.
{"formula": "BaPtSn", "space_group": "C2/m", "property": "relaxed structure and formation energy", "method": {"name": "r²SCAN", "program": "our DFT code", "known_error": "On alloys and other crystals with few anions or none in our tests, it missed measured formation enthalpies by 0.05 eV per atom and volumes by 1.5% on average. Its competing phases and elements may have used any of our builds. Put on one zero, their energies agreed within 0.13 meV per atom in nine of ten, but about one magnetic run in fifty ended in another state."}, "notes": ["A learned potential took the relaxation's first steps, and DFT finished it. No distortion of lower symmetry was looked for, except any that an order of spins or orbitals brings, so the crystal may be unstable against one.", "The values with spin–orbit coupling rest on a further run, with no atom moved. All the others leave it out. In our tests on six compounds, our DFT code and VASP differed by 0.01 eV per atom on average in the coupling's effect on the formation energy.", "The hull is built from a list of measured and predicted phases of these elements, in the same method. Most of those were relaxed by a learned potential and then loosely by DFT, which in a few left the potential's cell as it was.", "In our tests the cohesive energies of 22 transition metals missed by 0.4 eV per atom on average, and a compound carries its elements' errors in proportion.", "The states at the Fermi level are averaged over about 0.1 eV.", "The formation energy is relative to bcc Ba, fcc Pt and grey Sn.", "r²SCAN puts grey tin, the reference for Sn, about 0.1 eV per atom too far below white tin, the metal (against the real difference in Mehl et al., arXiv:2010.07168). So a metal's formation energy can be about 0.1 eV too high for each Sn atom, as our fit to measured intermetallics also finds, with a wide scatter. That changes its energy above the hull only where elemental Sn is a competing phase."], "structure": {"cell": {"a": 12.523, "b": 4.692, "c": 6.08, "beta": 99.7}, "sites": [["Ba", "4i", 0.1182, 0, 0.3278], ["Pt", "4i", 0.2044, 0, 0.8747], ["Sn", "4i", 0.3978, 0, 0.1662]], "relaxed_in": "r²SCAN", "before_relaxation": {"source": "a calculated one from the Alexandria database", "space_group": "C2/m", "cell": {"a": 12.591, "b": 4.737, "c": 6.141, "beta": 100.46}, "sites": [["Ba", "4i", 0.1182, 0, 0.3247], ["Pt", "4i", 0.2043, 0, 0.8701], ["Sn", "4i", 0.3979, 0, 0.1701]]}}, "values": {"formation_energy_eV_per_atom": -0.9, "energy_above_hull_meV_per_atom": 62, "cohesive_energy_eV_per_atom": 4.56, "band_gap_eV": 0.0, "states_at_fermi_level_per_eV_per_atom": 0.44, "unenhanced_sommerfeld_coefficient_mJ_per_K2_per_mol_of_atoms": 1.03, "density_g_per_cm3": 8.51, "volume_Å3_per_atom": 29.34, "magnetic_order": "none", "formation_energy_with_spin_orbit_eV_per_atom": -0.875, "band_gap_with_spin_orbit_eV": 0.0, "states_at_fermi_level_with_spin_orbit_per_eV_per_atom": 0.43, "dimensions_of_bonding": 3, "is_polar": false, "nearest_neighbours_Å": {"Pt–Sn": 2.66, "Ba–Pt": 3.12}, "neighbours": {"Ba": "4 Pt (1 at 3.12, 1 at 3.32 and 2 at 3.59 Å), 7 Sn (2 at 3.63, 3 at 3.79 and 2 at 3.90 Å) and 1 Ba at 3.90 Å", "Pt": "3 Sn (2 at 2.66 and 1 at 2.75 Å), 2 Pt at 2.92 Å and 4 Ba (1 at 3.12, 1 at 3.32 and 2 at 3.59 Å)", "Sn": "3 Pt (2 at 2.66 and 1 at 2.75 Å), 1 Sn at 3.52 Å and 7 Ba (2 at 3.63, 3 at 3.79 and 2 at 3.90 Å)"}, "lowest_mixture_of_other_formulas": [{"formula": "BaPt2Sn2", "space_group": "P2_1/m", "share_of_atoms": 0.476, "formation_energy_eV_per_atom": -0.869, "structure_is_from": "OQMD"}, {"formula": "BaSn", "space_group": "Cmcm", "share_of_atoms": 0.286, "formation_energy_eV_per_atom": -0.846, "structure_is_from": "the Materials Project"}, {"formula": "Ba2Pt3", "space_group": "Cmce", "share_of_atoms": 0.238, "formation_energy_eV_per_atom": -0.903, "structure_is_from": "OQMD"}], "energy_above_that_mixture_meV_per_atom": -30}, "notes_on_the_results": {"notes": ["The crystal lies 62 meV per atom above another structure of this formula, one built by analogy with a form of BaPtGe, in space group P2_13. That structure has a formation energy of −0.963 eV per atom and 30.4 Å³ per atom, and is listed with 12 atoms in its primitive cell. On its own mesh of k-points, that structure's gap is zero in r²SCAN.", "No lower state came from starting with parallel or opposed spins."]}, "run_times": {"relaxation_and_ground_state": ["The learned potential PET-MAD, first guess at the structure, which DFT may not use (6 atoms): 10 s on 4 vCPUs (AMD EPYC).", "Our DFT code, r²SCAN single point, 9 runs (6 atoms): from 7 s (50 k-points, spin-polarised) to 21 s (192 k-points, spin-polarised, light settings) on 4 vCPUs, summing to 1.9 min.", "Our DFT code, r²SCAN single point, 4 runs (12 atoms, spin-polarised, light settings): from 7 s (108 k-points) to 12 s (120 k-points) on 16 vCPUs (AMD EPYC), summing to 37 s.", "Our DFT code, r²SCAN relaxation (6 atoms, 240 k-points, 7 steps): 12 s on 16 vCPUs (AMD EPYC).", "Our DFT code, r²SCAN single point with band energies (6 atoms, 288 k-points, bands at 341 k-points): 11 s on 16 vCPUs (AMD EPYC).", "Our DFT code, r²SCAN single point with density of states (6 atoms, 120 k-points, 960-point k-mesh for the density of states): 8 s on 16 vCPUs (AMD EPYC).", "Our DFT code, r²SCAN+SOC single point with density of states (6 atoms, 120 k-points, 960-point k-mesh for the density of states): 24 s on 16 vCPUs (AMD EPYC).", "Together these used 33 vCPU-minutes."]}}